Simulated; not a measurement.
{"formula": "C4H16Cl6N2Ti", "space_group": "Pnnm", "property": "refractive index and optical absorption", "method": {"name": "r²SCAN+rVV10 by independent particles, moved to HSE06's gap, without excitons, local fields, phonons or spin–orbit coupling", "program": "dft", "known_error": "In our tests on three crystals of molecules or rare-gas atoms the refractive index was 6 to 9% too high, partly because their relaxed cells are denser than the measured ones."}, "notes": ["The onsets rest on HSE06's gap, which is too narrow in such crystals, and leave out excitons, which lower a real edge and so take back much of that error, or reverse it. In our two tests, that gap lay 0.3 and 0.4 eV above the measured edge of absorption.", "The remaining notes are on the crystal's structure and ground state.", "In a crystal of molecules, the gap in r²SCAN+rVV10 was typically 35 to 45% narrower than by G₀W₀ in our tests."], "values": {"refractive_index_at_long_wavelengths": 1.75, "electronic_permittivity": 3.05, "refractive_index_at_589_nm": 1.8, "refractive_index_at_589_nm_by_polarisation": {"along a": 1.79, "along b": 1.8, "along c": 1.81}, "birefringence_at_long_wavelengths": 0.018, "birefringence_at_589_nm": 0.025, "abbe_number": 17, "onset_of_direct_absorption_at_1_per_μm_eV": 3.8, "onset_above_band_gap_eV": 0.2, "onset_of_direct_absorption_at_10_per_μm_eV": 3.87, "direct_absorption_at_589_nm_per_μm": 0, "efficiency_of_an_ideal_solar_cell_0.5_μm_thick_by_direct_absorption_percent": 0.4}, "structure": {"cell": {"a": 7.136, "b": 14.124, "c": 6.953}, "sites": [["N", "4g", 0.3215, 0.3654, 0], ["H", "4g", 0.0555, 0.4291, 0], ["H", "4g", 0.4339, 0.7168, 0], ["H", "8h", 0.0715, 0.32, 0.1283], ["H", "8h", 0.1284, 0.7333, 0.3725], ["H", "8h", 0.136, 0.9039, 0.3824], ["Ti", "2a", 0, 0, 0], ["C", "4g", 0.1144, 0.3583, 0], ["C", "4g", 0.4157, 0.272, 0], ["Cl", "4g", 0.1734, 0.8584, 0], ["Cl", "8h", 0.1973, 0.0618, 0.2397]], "relaxed_in": "r²SCAN+rVV10", "starting_structure": "a measured one from the Crystallography Open Database"}, "ground_state": {"method": "r²SCAN+rVV10", "program": "dft", "energy_above_hull_meV_per_atom": 60, "magnetic_order": "none"}, "notes_on_the_results": {"notes": ["Every transition is moved up by 1.06 eV, which makes the least direct gap 3.60 eV, as in HSE06. That is also its band gap.", "The transition across r²SCAN+rVV10's least direct gap, at Γ, is forbidden or nearly so: its Kane energy 2|p|²/m is under 0.01 eV. The first transition at that point whose mean Kane energy is 1 eV or more lies 0.27 eV higher.", "The polarisations' onsets lie close together: their spread, from where one reaches 1 per μm to where all do, is 0.04 eV.", "Up to 11 eV, the mean ε₂, smoothed by 0.1 eV, has peaks of 5.5 at 4.5 eV, 3.5 at 6.1 eV, 4.2 at 7.5 eV and 1.1 at 8.7 eV."]}, "run_times": {"this_property": ["HSE06 single point with band energies (58 atoms, 18 k-points, bands at 6 k-points): 32 s on 32 vCPUs (Intel Xeon).", "r²SCAN+rVV10 single point with independent-particle optics (58 atoms, 24 k-points, 263 bands, k·p interpolation between the k-points): 87 s on 16 vCPUs (Intel Xeon).", "r²SCAN+rVV10 single point with independent-particle optics (58 atoms, 24 k-points, 1 k-point for the optics, 96 empty bands): 52 s on 16 vCPUs (Intel Xeon).", "Together these used 54 vCPU-minutes."]}}